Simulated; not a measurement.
{"formula": "Cd", "space_group": "P6_3/mmc", "property": "the elastic constants, and the bulk, shear and Young's moduli", "method": {"name": "small strains, starting from the crystal as relaxed in rev-vdW-DF2", "program": "VASP 6.6.1", "run_in": "rev-vdW-DF2", "as_run": ["VASP strained the relaxed crystal, in rev-vdW-DF2."], "by_quantity": ["bulk modulus: rev-vdW-DF2, Hill's mean"], "in_general": "The cell is strained slightly along each independent direction, its atoms are relaxed, and the elastic constants are read from the stresses, in the ground state's own method and magnetic order. The moduli are Hill's means for a dense polycrystal at 0 K. They say how a perfect crystal gives at first, and nothing of when it yields or breaks. Our DFT code, VASP or ABINIT gives the forces and stresses, and our own scripts fit the constants to them. Outside our DFT code they also relax the atoms, and they correct VASP's stress for its cutoff."}, "notes": ["VASP strained the relaxed crystal, in rev-vdW-DF2."], "structure": {"cell": {"a": 2.994, "c": 5.627}, "sites": [["Cd", "2c", "1/3", "2/3", 0.25]], "relaxed_in": "rev-vdW-DF2", "starting_structure": "a measured one from the Crystallography Open Database"}, "values": {"bulk_modulus_in_GPa": 48, "shear_modulus_in_GPa": 16, "Young's_modulus_in_GPa": 44}, "notes_on_the_results": {"notes": ["Elastic constants in GPa (atoms relaxed under strains of about 2%, x along a and y in the plane of a and b): C₁₁ = 93.0, C₁₂ = 50.9, C₁₃ = 33.7, C₃₃ = 47.7, C₄₄ = 12.9.", "A polycrystal, by Hill's mean: bulk modulus 48.1 GPa, shear modulus 16.4 GPa, Young's modulus 44.1 GPa, Poisson's ratio 0.35."]}, "run_times": {"this_calculation": ["The learned potential PET-OMat, finite-difference Hessian to precondition DFT's relaxation, 4 runs (2 atoms): 1 to 9 s each on 4 vCPUs (Intel Xeon), summing to 18 s.", "VASP, rev-vdW-DF2 relaxation in a fixed cell for the elastic constants, 4 runs (2 atoms, 10,935 k-points): from 70 s (1 step) to 7.7 min (3 steps) on 16 vCPUs, summing to 17 min.", "Together these used 4.6 vCPU-hours."]}}